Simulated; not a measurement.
{"formula": "AgMg2InS4", "space_group": "I-42m", "property": "point defect", "of": {"defect": "In on Mg's site"}, "method": {"name": "HSE06 supercell at one k-point, with the atoms held where r²SCAN left them after a search in PBEsol, and corrected for its size", "program": "VASP 6.6.1, with our DFT code for the band gap and the permittivities, and pydefect 0.10.1 for the correction", "known_error": "This sort of defect wasn't checked systematically, but donors' levels deeper than 0.1 eV were 0.3 eV from measured ones on average, and anion vacancies' 0.5 eV."}, "notes": ["Charges from +1 to −1 were calculated, in a supercell of 48 atoms whose images lie 10.8 Å apart. There, at one mean-value k-point, away from Γ, VASP relaxed ten defect structures with PBEsol, and then, with r²SCAN, the best at each charge that the defect held. A relaxation stops, often at its first step in the second functional, once it is predicted to gain under 4 meV more in the first or 8 meV in the second, and that gain is counted. One that runs out of steps may have up to 50 meV left. The size correction (after Kumagai and Oba) uses a static permittivity of 7.4 to 7.6 by axis.", "Only the nearest neighbours are listed, so longer bonds may be left out.", "The remaining notes are on the crystal's structure and ground state.", "r²SCAN puts Cu's and Ag's filled d levels too high, so such a compound's gap is typically 0.6 to 1.1 eV too narrow, and can close."], "caution": "Some of these results are doubtful; see the notes after them.", "values": {"host_band_gap_eV": 2.82, "stable_charges": [1, 0], "further_charges_may_be_stable": true, "transition_levels": [{"charges": "+1/0", "above_valence_band_eV": null, "below_conduction_band_eV": null}]}, "structure": {"cell": {"a": 5.797, "c": 11.238}, "sites": [["Ag", "2a", 0, 0, 0], ["Mg", "4d", 0, 0.5, 0.25], ["In", "2b", 0, 0, 0.5], ["S", "8i", 0.2429, 0.2429, 0.3698]], "relaxed_in": "r²SCAN", "starting_structure": "a calculated one from the Alexandria database"}, "ground_state": {"method": "r²SCAN", "program": "our DFT code", "energy_above_hull_meV_per_atom": 15, "magnetic_order": "none"}, "notes_on_the_results": {"notes": ["VASP then ran HSE06 on four of the defect's structures and on the perfect cell, with the atoms held. Those are the states that were stable in r²SCAN or might become so, and the hybrid hasn't tested any other charge. The valence-band top is the perfect cell's highest level, moved by r²SCAN's step from its k-point to the true top, and the gap of 2.8 eV is HSE06's by our DFT code.", "As the Fermi level rises through the gap, the defect's charge goes from +1 to 0. (+1/0) isn't settled: at a charge of 0, the study in r²SCAN, with self-interaction taken out, traps its electron, and the hybrid binds it less than that study does, and by under 0.6 eV if at all, on a structure from that study. Whatever that state's energy, the charges +1 and −1 cross 2.82 eV above the valence-band top and 0.00 eV below the conduction-band bottom, so the donor level is at least that deep. It isn't known whether the defect can turn negative.", "Counting from the valence-band top, the study from r²SCAN's energies, in the same gap, has (+1/0) at 2.33 eV. That study's energy at a charge of 0 isn't plain r²SCAN's, whose self-interaction tends to spread a carrier. The trapped electron's energy is taken from its orbital, as calculated in the same structure without that carrier. Not all of that study's levels are settled.", "At a charge of +1, it has 4 S at 2.50 Å, where Mg had 4 S at 2.45 Å.", "With self-interaction taken out, the study in r²SCAN traps an electron 0.48 eV from the conduction-band bottom, at a charge of 0. Methods can differ by half an eV or more on such a carrier, even on one structure.", "These further numbers aren't settled. A state at a charge of 0 isn't counted, since a carrier is bound less than in r²SCAN with its self-interaction taken out. If it is counted, then by HSE06's own states, at +1, 0 and −1, (+1/0) lies 0.04 eV below the conduction-band bottom.", "No starting structure put a second electron into the first one's distortion, so a state with two may lie lower than any here, which would deepen its level or add one.", "HSE06 often makes so wide a gap too narrow, by a few tenths of an eV or, in the widest, by over 2 eV, so levels may lie further from one edge or both than is given, and one just inside the true gap may be missed."]}, "run_times": {"this_property": ["Our DFT code, r²SCAN single point (8 atoms, 75 k-points): 7 s on 4 vCPUs (AMD EPYC).", "Our DFT code, HSE06 single point (8 atoms, 75 k-points): 27 s on 16 vCPUs (AMD EPYC).", "Our DFT code, r²SCAN single point with band energies (8 atoms, 5×5×5 k-mesh, bands at 4 k-points): 8 s on 4 vCPUs (AMD EPYC).", "Our DFT code, r²SCAN DFPT Γ-point phonons, permittivity and Born charges with their ground state (8 atoms, 75 k-points, further k-points of its own for the field's response): 19 s on 16 vCPUs (AMD EPYC).", "pydefect, finite-size charge corrections, 15 runs: 2 to 4 s each on 4 vCPUs (AMD EPYC), summing to 36 s.", "Its runs, timed or not, include those on the perfect crystal, and the semilocal search for the defect's structures."]}}